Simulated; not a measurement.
{"formula": "Sr2NbN3", "space_group": "C2/c", "property": "electronic permittivity and Born charges", "method": {"name": "HSE06 perturbation theory, with the ions held, on the structure from r²SCAN", "program": "dft", "known_error": "In our tests of HSE06 on 19 crystals without moments, the electronic permittivity was typically 2% from the measured one, and at worst 35% too low."}, "notes": ["Those differ slightly, which adds to the error of any difference between the runs, and can by itself fail a check.", "The indices and the reflectance, at normal incidence, hold well below the gap and above the vibrations, and the polarisability is by Clausius and Mossotti's relation. A single permittivity is a mean over directions, and the single index and the reflectance follow from the mean electronic permittivity. The principal indices are listed lowest first, and the birefringence is their spread.", "Tensors have x along a and y in the plane of a and b, and a Born tensor is that of the atom at its site's listed position, with a row for each direction of the field. An element's sites are numbered in the structure's order.", "The structure's stability wasn't tested in HSE06.", "The remaining notes are on the crystal's structure and ground state.", "The gap in r²SCAN is typically 20 to 30% too narrow, by our tests."], "caution": "Some of these results are doubtful; see the notes after them.", "structure": {"cell": {"a": 6.022, "b": 11.237, "c": 12.567, "beta": 92.53}, "sites": [["Sr", "8f", 0.2301, 0.1157, 0.4227], ["Sr", "8f", 0.2414, 0.2017, 0.8578], ["Nb", "8f", 0.2333, 0.4987, 0.3368], ["N", "4e", 0, 0.5874, 0.25], ["N", "4e", 0, 0.998, 0.25], ["N", "8f", 0.1669, 0.338, 0.3749], ["N", "8f", 0.2097, 0.0929, 0.0406]], "relaxed_in": "r²SCAN", "starting_structure": "a calculated one from the Materials Project"}, "values": {"electronic_permittivity": 5.27, "refractive_index": 2.3, "principal_refractive_indices": [2.258, 2.305, 2.322], "birefringence": 0.064, "reflectance_below_the_gap": 0.155, "electronic_polarisability_Å3_per_formula_unit": 14.9, "electronic_permittivity_tensor": [[5.35, 0, -0.04], [0, 5.1, 0], [-0.04, 0, 5.35]], "born_charges_e": [{"site": "Sr1", "mean": 2.31, "tensor": [[2.17, 0.01, -0.08], [-0.02, 2.31, -0.32], [0.13, -0.23, 2.46]]}, {"site": "Sr2", "mean": 2.58, "tensor": [[2.43, -0.08, 0.11], [-0.17, 2.85, 0.11], [-0.06, -0.15, 2.47]]}, {"site": "Nb", "mean": 3.72, "tensor": [[4.08, -0.26, -0.09], [0.31, 3.25, 0.33], [-0.15, -0.15, 3.83]]}, {"site": "N1", "mean": -2.85, "tensor": [[-3.78, 0, -1.91], [0, -2.02, 0], [-1.44, 0, -2.76]]}, {"site": "N2", "mean": -3.07, "tensor": [[-5.11, 0, 2.15], [0, -1.08, 0], [2.25, 0, -3.03]]}, {"site": "N3", "mean": -2.79, "tensor": [[-2.17, -0.61, 0.07], [-0.44, -4.04, 0.71], [0.01, 0.76, -2.16]]}, {"site": "N4", "mean": -2.86, "tensor": [[-2.06, 0.1, -0.12], [0.3, -2.81, 1.13], [-0.34, 1.19, -3.71]]}]}, "ground_state": {"method": "r²SCAN", "program": "dft", "energy_above_hull_meV_per_atom": 0, "magnetic_order": "none"}, "notes_on_the_results": {"notes": ["The field's k-mesh was a little too coarse. So HSE06's response is corrected by two thirds of the change that r²SCAN shows from that mesh to a converged one, since HSE06's electronic permittivity changed by about that share in our tests. Uncorrected, the mean electronic permittivity is 5.22.", "The remaining notes are on the crystal's structure and ground state.", "Learned potentials relaxed some other structures of this formula and put them higher, and DFT didn't calculate them, so one may still be lower."]}, "run_times": {"this_property": ["HSE06 single point (24 atoms, 12 k-points): 21 s on 16 vCPUs (AMD EPYC).", "HSE06 DFPT permittivity and Born charges with their ground state (24 atoms, 12 k-points): 11 min on 32 vCPUs (AMD EPYC).", "r²SCAN DFPT permittivity and Born charges with their ground state (24 atoms, 12 k-points): 1.9 min on 16 vCPUs (AMD EPYC).", "r²SCAN DFPT permittivity and Born charges with their ground state (24 atoms, 40 k-points, further k-points of its own for the field's response): 37 s on 16 vCPUs (AMD EPYC).", "Together these used 6.4 vCPU-hours."]}}